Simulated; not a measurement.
{"formula": "Sr6TiO8", "space_group": "Fm-3m", "property": "point defect", "of": {"defect": "Sr on Ti's site"}, "method": {"name": "r²SCAN supercell at one k-point, searched from several starting structures in PBEsol, corrected for its size, and set against HSE06's band edges", "program": "VASP 6.6.1, with our DFT code for the band edges and the permittivity, and pydefect 0.10.1 for the correction"}, "notes": ["Only the nearest neighbours are listed, so longer bonds may be left out.", "The remaining notes are on the crystal's structure and ground state.", "In a wide-gap oxide of Ti, V, Nb, Ta, Mo or W, the gap in r²SCAN is typically 0 to 15% below the measured edge of absorption, by our tests."], "caution": "Some of these results are doubtful; see the notes after them.", "structure": {"cell": {"a": 10.024}, "sites": [["Sr", "24d", 0, 0.25, 0.25], ["Ti", "4a", 0, 0, 0], ["O", "8c", 0.25, 0.25, 0.25], ["O", "24e", 0.203, 0, 0]], "relaxed_in": "r²SCAN", "starting_structure": "a guess, made by putting other elements into a structure that a learned potential had relaxed, and scaling its cell"}, "values": {"stable_charges": null, "transition_levels": null, "formation_energy_with_fermi_level_at_valence_band_top_eV": null, "formation_energy_with_fermi_level_in_mid_gap_eV": null}, "ground_state": {"method": "r²SCAN", "program": "our DFT code", "energy_above_hull_meV_per_atom": 74, "magnetic_order": "none"}, "notes_on_the_results": {"notes": ["Charges from +2 to −2 were calculated, in a supercell of 60 atoms whose images lie 10.0 Å apart. There, at one mean-value k-point, away from Γ, VASP relaxed 14 defect structures with PBEsol, and then, with r²SCAN, the best at each charge that the defect held. A relaxation stops, often at its first step in the second functional, once it is predicted to gain under 4 meV more in the first or 8 meV in the second, and that gain is counted. One that runs out of steps may have up to 50 meV left. The size correction (after Kumagai and Oba) uses a static permittivity of 21.", "The band edges are HSE06's, by our DFT code, 4.7 eV apart. Aligned by the mean electrostatic potential, HSE06's valence-band top lies 0.73 eV below r²SCAN's, and its conduction-band bottom 0.30 eV above r²SCAN's, whose gap is 3.71 eV with the supercell's settings. Unless it is said below, a deep level stays put while those edges move, so its depth changes by that edge's shift.", "The defect's levels aren't settled, since at a charge of 0 a run didn't finish or didn't settle.", "The study goes on without counting those runs of the defect, so none of the numbers below is settled. As the Fermi level rises through the gap, the defect's charge goes from 0 to −1, then −2. (0/−1) isn't settled: at a charge of 0, a state that holds its hole may be missing. (−1/−2) lies 1.32 eV above the valence-band top and 3.43 eV below the conduction-band bottom: its hole traps itself on a single O (one with 5 Sr neighbours). That comes from the closed shell's own orbital, counted from the band edge, which avoids the self-interaction that spreads such a carrier. This level moves with that edge, so HSE06's shift is no part of its depth. It isn't known whether the defect can turn positive.", "At a charge of −2, it has 6 O at 2.50 Å, where Ti had 6 O at 2.04 Å. At a charge of −1 the defect has the trapped hole. 74% of its orbital is on one O, with 14% on another O, 4.9 Å away. The first O's 5 bonds to Sr, of 2.49 to 2.52 Å, change by between −0.01 and +0.11 Å.", "Formation energy, not settled: −0.36 eV with the Fermi level in mid-gap (3.02 eV or less at the valence-band top and −5.11 eV at the conduction-band bottom), under the conditions of growth that favour the defect most, with chemical potentials, counted from the elements at 0 K, of −4.85 eV for Sr and −9.32 eV for Ti, in equilibrium with O₂ gas at 1000 K and 1 bar, solid SrO from the Materials Project and solid Sr₂TiO₄ from the Materials Project. Under the conditions that favour it least, it costs 4.59 eV more. Where the energy is below zero, the defect would form until it had moved the Fermi level. These energies put the crystal 74 meV per atom above its competing phases of other formulas, so it is taken as level with them, which narrows the chemical potentials' range or fixes them.", "At a charge of −1 the defect can capture an electron from the conduction-band bottom, which frees 3.43 eV. Its luminescence isn't settled, since its levels aren't, so these numbers are only for information. The atoms then move, by 2.4 amu^½ Å in mass-weighted distance, and give 0.78 eV to phonons, so the emission peaks at 2.65 eV. Of that relaxation, 0.38 eV is the correction for the cell's size, mostly for the ions' polarisation beyond it. The motion and its forces are only those within the cell. By the forces that set off that motion, the phonons' mean energy is 40 meV, and so the Huang–Rhys factor is 20. That makes the band 0.41 eV wide at half its height in the cold, and 0.52 eV at 300 K. The two states' parabolas cross 2.2 eV up, which is the classical barrier to capture without light. Any error in HSE06's gap passes into these energies.", "At a charge of 0 at least one starting structure didn't settle, or rearranged the whole cell, and is left out.", "These further numbers aren't settled. A state at a charge of +1 isn't counted, since this method can't put a further, loosely held hole on the same footing as the trapped first one. If it is counted, then by r²SCAN's own states, at +2, +1, 0, −1 and −2, without the trapped one, (0/−1) lies 0.37 eV inside the valence band, and (+1/−1) lies 0.19 eV above the valence-band top."], "on_the_method": {"known_error": "This sort of defect wasn't checked systematically, but donors' levels deeper than 0.1 eV were 0.4 eV from measured ones on average, and anion vacancies' 0.6 eV; formation energies were 0.5 eV off for Schottky and Frenkel pairs, nearly all in halides, and a like calculation of neutral oxygen vacancies was 0.8 eV off."}}, "run_times": {"this_property": ["Our DFT code, r²SCAN single point (15 atoms, 4×4×4 k-mesh): 6 s on 4 vCPUs (AMD EPYC).", "Our DFT code, HSE06 single point with band energies (15 atoms, 3×3×3 k-mesh, bands at 1 k-point): 20 s on 16 vCPUs (AMD EPYC).", "Our DFT code, r²SCAN single point with band energies (15 atoms, 4×4×4 k-mesh, bands at 4 k-points): 7 s on 4 vCPUs (AMD EPYC).", "Our DFT code, r²SCAN DFPT Γ-point phonons, permittivity and Born charges with their ground state (15 atoms, 4×4×4 k-mesh, further k-points of its own for the field's response): 46 s on 16 vCPUs (AMD EPYC).", "pydefect, finite-size charge corrections, 21 runs: 2 to 4 s each on 4 vCPUs (AMD EPYC), summing to 55 s.", "Its runs, timed or not, include those on the perfect crystal, and any on an element, but not those behind its hull of competing phases."]}}